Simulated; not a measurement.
{"reaction": "[RuO₄] + e⁻ ⇌ [RuO₄]⁻", "what": "Reduction of Ru(VIII) with only water's ligands, at a net charge of 0, to Ru(VII), with no proton", "about": "An equilibrium in water at 25 °C and infinite dilution, of the sort that decides what wet etches, cleans and polishes dissolve and keep in solution. A complex here has one central atom, and is given in its lowest form found, with whatever number of bound waters that has. Ions and ligands are crossed to fill series, so many of these species would really precipitate, polymerise or react further, or form too slowly to be seen, and none of that is considered.", "series": ["Reduction of M(VIII) with only water's ligands, at a net charge of 0, to M(VII), with no proton", "Reduction of Ru(VIII) with only water's ligands, at a net charge of q, to Ru(VII), with no proton"], "method": {"solvent": "There are two models of the water, both inside a continuum. The fuller one gives each solute 12 explicit outer waters, beyond any that are bound to its centre. The other has no outer waters. The continuum has no hydrogen bonds, and hydrates small or highly charged ions too weakly, so without outer waters a reaction that neutralises charge is often too favourable by many powers of ten.", "structures": "The learned potential OrbMol-v2, with a cheap continuum and corrections from DFT, searched the number of bound waters, the donors, the protons' places, the shape and the conformation. The lowest forms were then relaxed in B3LYP-D4 by PySCF, in C-PCM water with SMD's radii, with def2-SVP on H to F, def2-TZVP on heavier atoms (less the main groups' f functions), and diffuse functions on N, chalcogens and halogens. They were ranked by their free energy in ωB97M-V, the main method, less 8 kJ/mol for each bound water, which is our estimate of its gain from outer waters. The lowest was given outer waters, as were any close second and any likely form with one or two more bound waters, which may last only among outer ones. The lowest of those was then taken, by that method and the potential's vibrations, or by DFT's own where those were in doubt. It's used in every method. The model with no outer waters uses the form from which that cluster was begun, which needn't be its own lowest. Except under its clusters, a species is described below as it is with no outer waters.", "outer_waters": "The learned potential searched about 250 arrangements of the outer waters on that form, and B3LYP-D4 relaxed the whole of the likeliest cluster in which the solute keeps its protons and ligands. Its vibrations are from one-sided differences of DFT's forces, less the potential's estimate of their anharmonic error. A solute X has the chemical potential of X(H₂O)₁₂, less that of (H₂O)₁₂ at a twelfth of the liquid's concentration. One minimum so stands for the liquid's many arrangements. Bound waters may come off as it relaxes, which leaves more than 12 outer ones, and those further ones are subtracted at water's own chemical potential. The solute's conformation isn't searched again among the waters, so it may keep an inner hydrogen bond that they would really open. A free ligand, or an ion with only water's ligands, usually has the mean of two or three independent searches. Any CCSD(T) value with outer waters is ωB97M-V's, plus what CCSD(T) changes in the reaction without them, in which each proton is for this counted as H₃O⁺ less H₂O. There is none if a species has another form among the waters.", "free_energies": "All methods share the terms for nuclear motion: a rigid rotor with B3LYP-D4's unscaled harmonic vibrations, from differences of its forces, with Grimme's free-rotor entropy for modes under about 100 cm⁻¹. Small imaginary wavenumbers, which waters' nearly free turns often give, count as real. The terms include the spin's multiplicity and the symmetry number, which for a complex and its clusters is that of its donors on the nearest ideal polyhedron, halved if it's chiral and its ligand isn't. A linear complex has the whole molecule's, if that is larger. Other forms, conformers and orbital degeneracy aren't counted. Solutes are at 1 mol/L, and water is the pure liquid.", "stand_ins": "So it searched again, with a closed-shell element standing in for the centre, for the outer waters of [RuO₄], and for the forms and outer waters of [RuO₄]⁻. DFT relaxed both results with the real element, and the second was taken if it was clearly lower or a new form.", "energies": "Final energies are single points by PySCF, in the def2-TZVPD basis with density fitting, in SMD's continuum of water at 25 °C, with SMD18's radii for Br and I and at least 2 Å for each metal. Elements past Kr have def2's scalar-relativistic core potentials, and there is no other relativity, no spin–orbit coupling and no counterpoise correction. The second continuum is C-PCM, with 1.2 times the van der Waals radii (1.32 Å for H, and at least 2.4 Å for metals) and no surface tensions. The values in a vacuum are on the same structures. There most ions with two or more negative charges don't bind their last electrons, which only the basis holds in. Open shells are unrestricted. Several fillings of the centre's open shell were tried where its levels lie close.", "water": "With outer waters, a water molecule's chemical potential is the step from (H₂O)₁₂ to (H₂O)₁₃, by the means of about 16 searches of each. Without them, it's that of one molecule in the continuum, at 55.34 mol/L.", "protons": "With outer waters, the proton's chemical potential is calculated, as the step from (H₂O)₁₂ to H⁺(H₂O)₁₂. Without them it isn't calculated: its hydration free energy is −1112.5 kJ/mol, which Tissandier and colleagues derived from measurements (as given by Kelly, Cramer and Truhlar, J. Phys. Chem. B 111, 408).", "electrons": "The electron is at the standard hydrogen electrode, with H₂ gas at 1 bar calculated in the same method.", "properties": "Charges, spins and Wiberg's bond orders are of ωB97M-V's orbitals in SMD, in intrinsic atomic orbitals that are built on the free atoms' Hartree–Fock orbitals. The frontier levels are that calculation's too, where the lowest empty one is often a diffuse state, and the dipole is about the centre of mass.", "tests": "Of 464 species that were searched again with twice the starts, 13 came out over 14 kJ/mol lower with outer waters, which is 2.5 powers of ten in a constant, and 13 as much higher. The largest fall was 25 kJ/mol. Of 925 searches of outer waters on ions that had several, 1 ended over 25 kJ/mol above their middle one, or the lower of two. Such a stray is left out, but wouldn't be noticed in a complex with a ligand, which nearly always has only one. In 189 reactions with no outer waters, ωB97M-V/def2-QZVPPD was 2.9 kJ/mol from the main method on average (4.2% of their free energies' mean size). In 189 reactions with no outer waters, ωB97M-V by Psi4 was 0.9 kJ/mol from the main method on average (1.3% of their free energies' mean size).", "runs": "The runs below include those on rival forms, whose warnings needn't apply to the forms that are used."}, "results": [{"model": "with 12 outer waters", "equation": "[RuO₄] + e⁻ ⇌ [RuO₄]⁻", "known_error": "Against 76 potentials that were measured, or follow from measured constants, ωB97M-V's values with 12 outer waters were 0.20 V off on average (34% of their mean size), with a mean error of +0.12. The other methods' average misses were: PBE0-D3(BJ) 0.19, r²SCAN-D4 0.31, CCSD(T) 0.08 (on 12). Between like-charged cases that differ only in the ion or the ligand, the 104 changes were off by 35% of their measured mean size, and 96% of the 83 of 0.2 V or more had the right sign. Within one oxidation state, the 46 changes were off by 14% of their measured mean size, and 100% of the 35 of 0.2 V or more had the right sign. The check of ωB97M-V, whose marks were 0.3 V, 50% and 85%, was passed. For the 5 with this case's charges, the mean error was +0.05, with a standard deviation of 0.33. For the 2 with this ion, the mean error was +0.61. For the 47 with only water's ligands, the mean error was +0.14, with a standard deviation of 0.27.", "scatter": "Independent searches of one solute's outer waters scatter by about 6 kJ/mol, which here is a standard deviation of about 0.05 in the value.", "standard potential against the hydrogen electrode, in V": {"ωB97M-V": 1.45, "PBE0-D3(BJ)": 1.46, "r²SCAN-D4": 0.94}, "agreement": "The 3 methods agree in sign, and span 0.52, or 36% of ωB97M-V's value. They share the structures and the model of the water, whose errors aren't in that spread."}, {"model": "with no outer waters", "equation": "[RuO₄] + e⁻ ⇌ [RuO₄]⁻", "known_error": "Against 76 potentials that were measured, or follow from measured constants, ωB97M-V's values with no outer waters were 0.47 V off on average (83% of their mean size), with a mean error of +0.43. The other methods' average misses were: PBE0-D3(BJ) 0.36, r²SCAN-D4 0.27, LC-ωPBE-D3(BJ) 0.44, CCSD(T) 0.29 (on 12). Between like-charged cases that differ only in the ion or the ligand, the 104 changes were off by 29% of their measured mean size, and 99% of the 83 of 0.2 V or more had the right sign. Within one oxidation state, the 46 changes were off by 18% of their measured mean size, and 100% of the 35 of 0.2 V or more had the right sign. The check of ωB97M-V, whose marks were 0.3 V, 50% and 85%, was missed. For the 5 with this case's charges, the mean error was +0.32, with a standard deviation of 0.23. For the 2 with this ion, the mean error was +0.80. For the 47 with only water's ligands, the mean error was +0.43, with a standard deviation of 0.37.", "standard potential against the hydrogen electrode, in V": {"ωB97M-V": 1.47, "PBE0-D3(BJ)": 1.16, "r²SCAN-D4": 0.77, "LC-ωPBE-D3(BJ)": 1.36}, "agreement": "The 4 methods agree in sign, and span 0.70, or 48% of ωB97M-V's value. They share the structures and the model of the water, whose errors aren't in that spread.", "in_another_continuum": {"ωB97M-V in C-PCM": 1.53}}], "free_energy's_parts_kJ_per_mol, with H₂ as the reductant": {"ωB97M-V energy in a vacuum": 1205.2, "ωB97M-V SMD solvation": -209.3, "the protons' cited hydration": -1112.5, "B3LYP-D4 nuclear motion, with spin and symmetry": -24.8, "total with no outer waters": -141.5, "ωB97M-V change to the model with outer waters": 1.6, "total with 12 outer waters": -139.9}, "species": [{"species": "[RuO₄]", "spin": "singlet", "coordination_number": 4, "shape": "tetrahedral", "bonds_to_the_centre": [{"donor": "O", "B3LYP-D4_lengths_Å": [1.68, 1.68, 1.68, 1.68], "ωB97M-V_bond_orders": [1.34, 1.34, 1.34, 1.34]}], "ωB97M-V_charges_e": {"Ru": 2.08, "O, on average": -0.52}, "ωB97M-V_levels_eV": {"highest filled": -12.193, "lowest empty": -2.684}, "ωB97M-V_dipole_D": 0.0, "ωB97M-V_SMD_solvation_energy_kJ_per_mol": -30.2, "B3LYP-D4_zero_point_energy_kJ_per_mol": 33.1, "B3LYP-D4_symmetric_stretch_of_the_bonds_to_the_centre_cm⁻¹": 969, "symmetry_number": 12, "searched": {"relaxations by the learned potential": 264, "constitutions ranked by DFT": 7, "forms that DFT began to relax": 6}, "B3LYP-D4_harmonic_wavenumbers_cm⁻¹": "331 333 347 348 349 952 953 953 969", "B3LYP-D4_atoms_Å": "Ru 0.000 0.000 0.000; O 0.387 -0.813 1.419; O 1.323 0.900 -0.513; O -1.298 1.029 0.280; O -0.413 -1.115 -1.186", "its_clusters_with_outer_waters": [{"hydrogen_bonds_given_to_the_outer_waters": 0, "hydrogen_bonds_taken_from_them": 0, "ωB97M-V_charge_on_them_e": 0.02, "B3LYP-D4_bonds_to_the_centre_Å": {"O": [1.673, 1.681, 1.682, 1.682]}, "ωB97M-V_chemical_potential_less_that_with_no_outer_waters_kJ_per_mol": 26.7}, {"hydrogen_bonds_given_to_the_outer_waters": 0, "hydrogen_bonds_taken_from_them": 0, "ωB97M-V_charge_on_them_e": 0.02, "B3LYP-D4_bonds_to_the_centre_Å": {"O": [1.673, 1.681, 1.682, 1.682]}, "ωB97M-V_chemical_potential_less_that_with_no_outer_waters_kJ_per_mol": 32.1}, {"hydrogen_bonds_given_to_the_outer_waters": 0, "hydrogen_bonds_taken_from_them": 0, "ωB97M-V_charge_on_them_e": 0.02, "B3LYP-D4_bonds_to_the_centre_Å": {"O": [1.672, 1.681, 1.682, 1.682]}, "ωB97M-V_chemical_potential_less_that_with_no_outer_waters_kJ_per_mol": 25.2}], "the_first_cluster's_B3LYP-D4_atoms_Å": "Ru 0.000 0.000 0.000; O -0.010 -0.724 1.518; O 1.445 -0.352 -0.767; O -0.148 1.667 0.168; O -1.278 -0.588 -0.920; O 1.487 -6.088 -0.366; H 2.414 -5.874 -0.106; H 1.559 -6.494 -1.243; O 0.591 -3.434 -0.406; H 0.826 -4.389 -0.452; H 0.754 -3.090 -1.312; O 3.995 -5.174 0.374; H 3.715 -4.247 0.592; H 4.456 -5.511 1.157; O 0.715 0.060 -3.727; H 1.375 0.680 -3.335; H 0.826 0.138 -4.700; O 1.297 -2.456 -2.951; H 1.108 -3.035 -3.705; H 1.056 -1.536 -3.251; O 3.903 -2.211 -2.055; H 3.013 -2.349 -2.459; H 4.395 -3.058 -2.164; O 2.538 1.807 -2.571; H 3.245 1.313 -2.081; H 3.011 2.364 -3.206; O 3.600 -0.050 1.438; H 4.322 -0.104 2.083; H 3.362 -0.988 1.241; O 3.060 -2.615 0.553; H 3.419 -2.410 -0.346; H 2.116 -2.839 0.355; O 5.164 -4.675 -2.083; H 6.130 -4.624 -2.019; H 4.860 -4.934 -1.181; O 4.450 0.385 -1.218; H 4.334 -0.532 -1.552; H 4.193 0.324 -0.270; O 0.972 0.162 -6.509; H 0.707 1.013 -6.893; H 1.893 0.048 -6.793"}, {"species": "[RuO₄]⁻", "spin": "doublet", "spins_tried": ["doublet"], "ωB97M-V_⟨S²⟩": 0.757, "coordination_number": 4, "shape": "tetrahedral", "bonds_to_the_centre": [{"donor": "O", "B3LYP-D4_lengths_Å": [1.723, 1.723, 1.724, 1.724], "ωB97M-V_bond_orders": [1.24, 1.24, 1.24, 1.24]}], "ωB97M-V_charges_e": {"Ru": 1.95, "O, on average": -0.74}, "ωB97M-V_spin_on_the_centre": 0.53, "ωB97M-V_levels_eV": {"highest filled": -8.654, "lowest empty": -1.601}, "ωB97M-V_dipole_D": 0.01, "ωB97M-V_SMD_solvation_energy_kJ_per_mol": -239.5, "B3LYP-D4_zero_point_energy_kJ_per_mol": 28.2, "B3LYP-D4_symmetric_stretch_of_the_bonds_to_the_centre_cm⁻¹": 905, "symmetry_number": 12, "searched": {"relaxations by the learned potential": 660, "constitutions ranked by DFT": 13, "forms that DFT began to relax": 14}, "B3LYP-D4_harmonic_wavenumbers_cm⁻¹": "193 212 258 307 309 810 862 863 906", "B3LYP-D4_atoms_Å": "Ru 0.000 0.000 0.000; O -1.722 0.058 -0.054; O 0.449 -1.283 1.060; O 0.706 1.450 0.608; O 0.566 -0.225 -1.612", "its_clusters_with_outer_waters": [{"hydrogen_bonds_given_to_the_outer_waters": 0, "hydrogen_bonds_taken_from_them": 5, "ωB97M-V_charge_on_them_e": -0.21, "B3LYP-D4_bonds_to_the_centre_Å": {"O": [1.716, 1.721, 1.725, 1.73]}, "ωB97M-V_chemical_potential_less_that_with_no_outer_waters_kJ_per_mol": 26.3}, {"hydrogen_bonds_given_to_the_outer_waters": 0, "hydrogen_bonds_taken_from_them": 6, "ωB97M-V_charge_on_them_e": -0.25, "B3LYP-D4_bonds_to_the_centre_Å": {"O": [1.718, 1.718, 1.726, 1.727]}, "ωB97M-V_chemical_potential_less_that_with_no_outer_waters_kJ_per_mol": 21.9}, {"hydrogen_bonds_given_to_the_outer_waters": 0, "hydrogen_bonds_taken_from_them": 5, "ωB97M-V_charge_on_them_e": -0.23, "B3LYP-D4_bonds_to_the_centre_Å": {"O": [1.718, 1.72, 1.722, 1.73]}, "ωB97M-V_chemical_potential_less_that_with_no_outer_waters_kJ_per_mol": 19.3}], "the_first_cluster's_B3LYP-D4_atoms_Å": "Ru 0.000 0.000 0.000; O -1.681 -0.409 0.033; O 0.680 -0.286 1.555; O 0.228 1.674 -0.347; O 0.721 -0.958 -1.227; O -0.258 1.426 6.096; H -0.471 0.928 5.277; H -0.739 2.273 5.972; O -1.136 0.293 3.659; H -0.463 0.096 2.976; H -1.527 1.164 3.393; O -1.791 3.733 5.496; H -1.284 4.547 5.356; H -2.045 3.430 4.590; O -5.482 -1.383 -2.302; H -5.926 -1.686 -3.108; H -5.581 -0.398 -2.306; O -2.423 2.646 3.063; H -2.144 3.016 2.195; H -3.301 2.225 2.889; O -3.675 1.576 -0.200; H -3.117 2.372 -0.046; H -3.026 0.842 -0.201; O -1.744 3.449 0.498; H -1.578 4.355 0.197; H -0.983 2.912 0.181; O -2.716 -1.419 -2.458; H -2.452 -0.966 -1.636; H -3.699 -1.478 -2.411; O -4.698 1.235 2.381; H -4.453 1.322 1.431; H -4.339 0.355 2.644; O -3.419 -1.139 3.105; H -2.563 -0.708 3.352; H -3.740 -1.551 3.921; O -0.752 -3.359 -2.069; H -0.099 -2.724 -1.725; H -1.532 -2.789 -2.258; O -5.547 1.358 -2.162; H -4.833 1.502 -1.491; H -5.204 1.746 -2.982"}], "run_times": ["a search by a learned potential (OrbMol-v2, with a cheap continuum), with single points by B3LYP-D4 in C-PCM water in PySCF, 3 runs (3 to 11 atoms): 18 to 88 s each on 8 vCPUs (AMD EPYC).", "relaxation of the likeliest forms by B3LYP-D4 in C-PCM water, in PySCF, 3 runs (3 to 8 atoms): 17 to 140 s each on 4 vCPUs (AMD EPYC, Intel Xeon).", "a search by a learned potential (OrbMol-v2, with a cheap continuum), with single points and forces by B3LYP-D4 in C-PCM water in PySCF, 3 runs (8 atoms): 45 to 95 s each on 8 vCPUs (AMD EPYC, Intel Xeon).", "vibrations by B3LYP-D4 in C-PCM water, in PySCF, 4 runs (2 to 5 atoms): 5 to 65 s each on 4 vCPUs (AMD EPYC, Intel Xeon).", "def2-TZVPD single points in PySCF, in four functionals in SMD water, and in ωB97M-V also in C-PCM and a vacuum, 5 runs (2 to 5 atoms): 5 to 140 s each on 4 vCPUs (AMD EPYC, Intel Xeon).", "a search for forms with more bound waters by a learned potential (OrbMol-v2, with a cheap continuum), with single points by B3LYP-D4 in C-PCM water in PySCF, 2 runs (8 atoms): 21 to 34 s each on 8 vCPUs (AMD EPYC).", "a search of outer waters by a learned potential (OrbMol-v2, with a cheap continuum), 6 runs (41 atoms): 632 to 900 s each on 32 vCPUs (AMD EPYC).", "relaxation with outer waters by B3LYP-D4 in C-PCM water, in PySCF, 13 runs (41 atoms): 501 to 4,247 s each on 16 vCPUs (AMD EPYC, Intel Xeon).", "a search of outer waters by a learned potential (OrbMol-v2, with a cheap continuum), with a closed-shell stand-in for the centre, 7 runs (41 atoms): 388 to 892 s each on 32 vCPUs (AMD EPYC, Intel Xeon).", "vibrations with outer waters by B3LYP-D4 in C-PCM water, in PySCF, 9 runs (41 atoms): 1,006 to 2,030 s each on 32 vCPUs (AMD EPYC, Intel Xeon).", "def2-TZVPD single points in PySCF, in three functionals in SMD water, 6 runs (41 atoms): 767 to 1,073 s each on 16 vCPUs (AMD EPYC, Intel Xeon).", "relaxation of the likeliest forms by B3LYP-D4 in C-PCM water, in PySCF, 3 runs (8 atoms): 350 to 625 s each on 8 vCPUs (AMD EPYC).", "a search by a learned potential (OrbMol-v2, with a cheap continuum and a closed-shell stand-in for the centre), with single points and forces by B3LYP-D4 in C-PCM water in PySCF, 2 runs (8 atoms): 58 to 74 s each on 8 vCPUs (Intel Xeon).", "relaxation by B3LYP-D4 in C-PCM water, in PySCF (2 atoms): 17 s on 4 vCPUs (AMD EPYC)."]}